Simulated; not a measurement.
{"formula": "TaFeGa", "space_group": "Imma", "property": "electric field gradients and quadrupole couplings", "method": {"name": "r²SCAN", "program": "dft", "known_error": "In our tests on 74 crystals, none a known magnet or with a U, 83 quadrupole couplings lay typically 10% from the measured ones, but small ones can be far off, and in four salts with nearly degenerate d orbitals Fe's Mössbauer splittings were mostly 1.6 to 3 times too large."}, "notes": ["The gradients are for atoms at rest. Vzz is the tensor's principal value of largest size. A coupling is the size of eQVzz/h, for the isotope's tabulated quadrupole moment Q (Stone, IAEA, INDC(NDS)-0833, 2021).", "Spin–orbit coupling is left out, which can move the gradients at and beside Ta. In our tests it moved some heavy elements' by next to nothing, and Bi's in Bi₂Se₃ by over half.", "The gradients are those of the magnetic state, whose order, uneven filling of the orbitals or slight distortion can give a site a gradient or an asymmetry that the structure's symmetry forbids. Where it makes a site's atoms differ, the largest is given. An NQR line leaves out the hyperfine field of that order, which would split it.", "The remaining notes are on the crystal's structure and ground state.", "r²SCAN puts the magnetic metals Cr, Fe and Co too low in energy beside many of their compounds, so one that has been made can seem unstable, most of all where that element is among its competing phases.", "r²SCAN can give a metal moments that are too large, or that the real one lacks, and can choose the wrong order."], "caution": "Some of these results are doubtful; see the notes after them.", "values": {"sites": {"Ta": {"Vzz_1e21_V_per_m2": 8.51, "asymmetry": 0.54, "isotope": "181Ta", "quadrupole_coupling_size_MHz": 652, "highest_NQR_line_MHz": 136}, "Fe": {"Vzz_1e21_V_per_m2": -3.14, "asymmetry": 0.14}, "Ga": {"Vzz_1e21_V_per_m2": 6.09, "asymmetry": 0.47, "Vzz_axis": "at 73° to its shortest bond (to Fe)", "isotope": "69Ga", "quadrupole_coupling_size_MHz": 25.2, "highest_NQR_line_MHz": 13.0}}}, "structure": {"cell": {"a": 4.873, "b": 5.005, "c": 6.984}, "sites": [["Ta", "4e", 0, 0.25, 0.625], ["Fe", "4c", 0.25, 0.25, 0.25], ["Ga", "4a", 0, 0, 0]], "relaxed_in": "r²SCAN", "starting_structure": "a calculated one from the Alexandria database"}, "ground_state": {"method": "r²SCAN", "program": "dft", "energy_above_hull_meV_per_atom": 4, "magnetic_order": "ferromagnetic", "kind_of_order_is_decided_in_this_method": false}, "notes_on_the_results": {"notes": ["By Löwdin's projections, Ga's p orbital along the axis of Vzz holds 0.77 electrons, and the two across it 0.97 each on average. These counts move charge from anions to cations, so they compare only between sites with like neighbours, and to about 0.03 electron. In our tests an imbalance of under 0.2 electron followed the gradient poorly.", "At Ta and Fe, a coarser mesh of k-points may change the gradient by up to a quarter, or by 0.04 × 10²¹ V/m² where it is small.", "The remaining notes are on the crystal's structure and ground state.", "The magnetic order is undecided, since the lowest states are too close to rank with confidence."]}, "run_times": {"this_property": ["r²SCAN single point with electric field gradients, 2 runs (6 atoms, spin-polarised): 37 s (13×13×13 k-mesh) and 67 s (17×17×17 k-mesh) on 16 vCPUs (AMD EPYC).", "r²SCAN single point (6 atoms, 1,152 k-points, spin-polarised): 19 s on 16 vCPUs (AMD EPYC).", "Together these used 33 vCPU-minutes."]}}